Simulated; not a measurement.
{"formula": "BaAsF5", "space_group": "P-1", "property": "lattice thermal conductivity", "of": {"temperature_K": 300}, "method": {"name": "the phonons' Boltzmann equation with three-phonon, four-phonon and isotope scattering, and wave-like tunnelling between branches, on forces from r²SCAN", "program": "The DFT code, phono3py 4.13 and FourPhonon 1.3, with our own scripts for the force constants", "known_error": "In our test of r²SCAN near 300 K on 7 crystals with such strongly damped phonons, it was typically a factor of 1.4 from the measured value, and mostly too low."}, "notes": ["The crystal is taken as perfectly ordered, and any mixing of its elements on one kind of site, as in a solid solution, would usually lower the conductivity, and greatly if their masses differ widely.", "The conductivity is a mean over directions, for the perfect lattice as it is at 0 K, whether or not that survives to this temperature.", "The force constants were fitted to the forces in 142 randomly displaced supercells, with Born charges found by perturbation theory with r²SCAN.", "The strongest bonds set the cubic forces' share, which says little of a loosely held atom.", "The carriers' medians are weighted by the heat that each mode carries, and that of the free path needn't be the product of the other two. These medians follow whichever modes still carry the heat, so more scattering can raise them.", "Branches are counted from the lowest at each wavevector.", "The phonons' mesh has 495 wavevectors, and a listed mode's share of the heat is that of all its equivalent wavevectors together. The modes nearest Γ also stand for the longer waves that the mesh misses, so their shares, and those of the lowest frequencies, depend on the mesh. The four-phonon rates are sampled at random, so the lifetime and share of a mode that is scattered mostly that way can be far off.", "Tunnelling between branches is in the conductivity, and is left out of the shares of the heat and of the medians.", "An element's sites are numbered in the order in which the structure lists them.", "Wavevectors q are in the reciprocal axes of the conventional cell.", "The remaining notes are on the crystal's structure and ground state.", "The gap of a halide in r²SCAN is typically 25 to 35% too narrow, by our tests."], "caution": "Some of these results are doubtful; see the notes after them.", "values": {"conductivity_W_per_m_K": 1.1, "conductivity_by_axis_W_per_m_K": {"a": 1.1, "b": 1.0, "c": 1.2}, "principal_conductivities_W_per_m_K": [0.93, 1.1, 1.3], "isotopically_pure_conductivity_W_per_m_K": 1.1, "conductivity_in_100_nm_grains_W_per_m_K": 1.0, "conductivity_by_axis_within_one_100_nm_grain_W_per_m_K": {"a": 1.1, "b": 0.95, "c": 1.1}, "frequency_below_which_heat_is_carried_in_100_nm_grains_cm-1": {"50%": 46, "90%": 260}, "percent_of_heat_by_the_lowest_three_branches_in_100_nm_grains": 62, "lattice_thermal_diffusivity_mm2_per_s": 0.48, "isochoric_heat_capacity_MJ_per_m3_K": 2.29, "heat_carriers": {"median_free_path_nm": 5.1, "median_speed_km_per_s": 1.7, "median_lifetime_ps": 2.9, "percent_of_heat_capacity_that_carries_half_the_heat": 1.6}, "frequency_below_which_heat_is_carried_cm-1": {"50%": 42, "90%": 238}, "percent_of_heat_by_frequency_cm-1": {"0 to 100": 81, "100 to 200": 7, "200 to 300": 4, "300 to 400": 2, "400 to 500": 1, "500 to 600": 4, "over 600": 1}, "percent_of_heat_by_branch": {"1": 22, "2": 23, "3": 20, "4": 6, "5": 3, "6": 2, "7 to 42": 24}, "modes_that_carry_the_most_heat": [{"branch": 3, "at": "q = (1/11, 0, 0)", "equivalent_wavevectors": 2, "frequency_cm-1": 25, "speed_km_per_s": 3.6, "lifetime_ps": 13, "percent_of_heat": 2.8}, {"branch": 3, "at": "q = (0, 1/9, 0)", "equivalent_wavevectors": 2, "frequency_cm-1": 19, "speed_km_per_s": 3.2, "lifetime_ps": 14, "percent_of_heat": 2.0}, {"branch": 2, "at": "q = (0, 0, 1/5)", "equivalent_wavevectors": 2, "frequency_cm-1": 16, "speed_km_per_s": 2.1, "lifetime_ps": 21, "percent_of_heat": 2.0}, {"branch": 3, "at": "q = (0, 0, 1/5)", "equivalent_wavevectors": 2, "frequency_cm-1": 30, "speed_km_per_s": 3.5, "lifetime_ps": 6.1, "percent_of_heat": 1.5}, {"branch": 1, "at": "q = (0, 1/9, 0)", "equivalent_wavevectors": 2, "frequency_cm-1": 10, "speed_km_per_s": 1.6, "lifetime_ps": 32, "percent_of_heat": 1.2}, {"branch": 2, "at": "q = (0, 1/9, 0)", "equivalent_wavevectors": 2, "frequency_cm-1": 13, "speed_km_per_s": 2.3, "lifetime_ps": 16, "percent_of_heat": 1.2}, {"branch": 2, "at": "q = (1/11, 0, 0)", "equivalent_wavevectors": 2, "frequency_cm-1": 15, "speed_km_per_s": 2.1, "lifetime_ps": 14, "percent_of_heat": 1.1}, {"branch": 3, "at": "q = (1/11, 0, −1/5)", "equivalent_wavevectors": 2, "frequency_cm-1": 37, "speed_km_per_s": 3.7, "lifetime_ps": 4.2, "percent_of_heat": 1.1}], "heat_capacity_weighted_anharmonic_linewidth_percent_of_frequency": 6.2, "cubic_forces_at_classical_thermal_displacements_percent_of_harmonic": 19, "four_phonon_percent_of_heat_carrying_phonons_scattering": 18, "tunnelling_percent_of_conductivity": 30}, "structure": {"cell": {"a": 4.587, "b": 6.044, "c": 8.267, "alpha": 91.64, "beta": 103.64, "gamma": 90.13}, "sites": [["Ba", "2i", 0.1918, 0.2631, 0.3563], ["As", "2i", 0.323, 0.2186, 0.8441], ["F", "2i", 0.0596, 0.7401, 0.2565], ["F", "2i", 0.221, 0.956, 0.912], ["F", "2i", 0.2481, 0.3443, 0.0348], ["F", "2i", 0.3043, 0.5229, 0.6239], ["F", "2i", 0.3115, 0.0141, 0.6251]], "relaxed_in": "r²SCAN", "starting_structure": "a guess, made by putting other elements into another crystal's structure, and relaxing or resizing it with learned potentials"}, "ground_state": {"method": "r²SCAN", "program": "dft", "energy_above_hull_meV_per_atom": 0, "magnetic_order": "none"}, "notes_on_the_results": {"notes": ["The direction of the lowest principal value lies 47° from b.", "The conductivity would be 17% higher without four-phonon scattering, and unchanged in the relaxation-time approximation.", "Our own correction for the longest sound waves, which phono3py's mesh samples poorly, gives 8% of the conductivity.", "The grains' walls are taken to scatter every phonon. The conductivity in grains includes 0.33 W/(m K) of tunnelling, which was calculated again with the walls' scattering added to the modes' widths. The values by axis within one grain include tunnelling.", "Tunnelling isn't calculated again for the mean values without four-phonon scattering and with one isotope of each element, but is held at 0.32 W/(m K).", "By the fitted force constants, the lowest optical mode at Γ is 48 cm⁻¹, with 58% of its kinetic energy on F (22% on F2 and 20% on F3), 30% on Ba and 12% on As; and the lowest mode of the waves that double the cell, at q = (0, 0, 1/2), is 27 cm⁻¹, with 68% of its kinetic energy on Ba and 22% on F. Under 40 cm⁻¹ the fit can be off by tens of cm⁻¹, and can hide a weak instability. A mode can be low because its atoms are heavy, so these shares needn't show which atom is held most loosely.", "At 300 K its phonons are strongly damped. Heat then also shifts their frequencies, which is left out, and can change the value by a third or more.", "A separate calculation of its harmonic spectrum, by frozen waves, found no imaginary mode at its own wavevectors."]}, "run_times": {"this_property": ["Drawing of randomly displaced supercells: 2 s on 4 vCPUs (AMD EPYC).", "r²SCAN single point, 80 runs: from 4 s (70 atoms, 4 k-points) to 27 s (70 atoms, 6 k-points) on 16 vCPUs, summing to 14 min.", "r²SCAN single point, 66 runs: from 16 s (42 atoms, 4 k-points) to 40 s (42 atoms, 2×2×2 k-mesh) on 4 vCPUs (Intel Xeon), summing to 29 min.", "r²SCAN DFPT permittivity and Born charges with their ground state (14 atoms, 40 k-points, further k-points of its own for the field's response): 15 s on 16 vCPUs (Intel Xeon).", "phono3py and FourPhonon, phonon Boltzmann transport with three-phonon scattering and randomly sampled four-phonon processes, after a fit of force constants to given forces (14 atoms, 495 three-phonon q-points): 8.0 min on 16 vCPUs (AMD EPYC).", "Together these used 7.8 vCPU-hours."]}}